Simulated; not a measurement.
{"formula": "BaPtAuBi2", "space_group": "P2_1/m", "property": "relaxed structure and formation energy", "method": {"name": "r²SCAN+rVV10", "program": "dft"}, "notes": ["A learned potential took the relaxation's first steps, and DFT finished it. No distortion of lower symmetry was looked for, except any that an order of spins or orbitals brings, so the crystal may be unstable against one.", "The values with spin–orbit coupling rest on a further run, with no atom moved. All the others leave it out. In our tests on four compounds of Pb, formation energies lay 0.12 eV per atom below measured enthalpies on average without the coupling, and 0.03 below with it.", "The hull is built from a list of measured and predicted phases of these elements, in the same method. Most of those were relaxed by a learned potential and then loosely by DFT, which in a few left the potential's cell as it was.", "In our tests the cohesive energies of 22 transition metals missed by 0.4 eV per atom on average, and a compound carries its elements' errors in proportion.", "Without spin–orbit coupling, which lowers free atoms of Tl, Pb, Bi and Po, the cohesive energy is too high.", "The states at the Fermi level are averaged over about 0.1 eV.", "A label such as Bi1 counts that element's sites, in the structure's order.", "The formation energy is relative to bcc Ba, fcc Pt, fcc Au and rhombohedral Bi.", "Our list of phases has no other structure of this formula, so none was compared."], "structure": {"cell": {"a": 4.98, "b": 4.926, "c": 11.019, "beta": 91.3}, "sites": [["Ba", "2e", 0.2361, 0.25, 0.2463], ["Pt", "2e", 0.2526, 0.25, 0.6183], ["Au", "2e", 0.8022, 0.25, 1.0006], ["Bi", "2e", 0.2933, 0.25, 0.865], ["Bi", "2e", 0.748, 0.25, 0.501]], "relaxed_in": "r²SCAN+rVV10", "before_relaxation": {"source": "a calculated one from the Open Quantum Materials Database", "space_group": "P2_1/m", "cell": {"a": 5.07, "b": 4.96, "c": 11.219, "beta": 91.75}, "sites": [["Ba", "2e", 0.2278, 0.25, 0.2476], ["Pt", "2e", 0.2545, 0.25, 0.6191], ["Au", "2e", 0.81, 0.25, 0.9994], ["Bi", "2e", 0.3018, 0.25, 0.8651], ["Bi", "2e", 0.7478, 0.25, 0.5015]]}}, "values": {"formation_energy_eV_per_atom": -0.663, "energy_above_hull_meV_per_atom": 0, "cohesive_energy_eV_per_atom": 4.11, "band_gap_eV": 0.0, "states_at_fermi_level_per_eV_per_atom": 0.31, "unenhanced_sommerfeld_coefficient_mJ_per_K2_per_mol_of_atoms": 0.73, "density_g_per_cm3": 11.64, "volume_Å3_per_atom": 27.02, "magnetic_order": "none", "formation_energy_with_spin_orbit_eV_per_atom": -0.61, "band_gap_with_spin_orbit_eV": 0.0, "states_at_fermi_level_with_spin_orbit_per_eV_per_atom": 0.27, "dimensions_of_bonding": 3, "is_polar": false, "nearest_neighbours_Å": {"Pt–Bi": 2.72, "Au–Bi": 2.9, "Ba–Au": 3.43}, "neighbours": {"Ba": "4 Au (1 at 3.43, 2 at 3.67 and 1 at 3.95 Å), 8 Bi at 3.63 to 3.79 Å and 4 Pt (2 at 3.79 and 2 at 3.82 Å) [1 more Bi at 4.22 Å]", "Pt": "5 Bi at 2.72 to 2.81 Å and 4 Ba (2 at 3.79 and 2 at 3.82 Å)", "Au": "4 Bi (1 at 2.90, 1 at 2.91 and 2 at 2.92 Å), 2 Au at 3.15 Å and 4 Ba (1 at 3.43, 2 at 3.67 and 1 at 3.95 Å) [2 more Au at 3.89 Å]", "Bi1": "1 Pt at 2.72 Å, 4 Au (1 at 2.90, 1 at 2.91 and 2 at 2.92 Å) and 4 Ba (2 at 3.63 and 2 at 3.79 Å) [1 more Ba at 4.22 Å]", "Bi2": "4 Pt (2 at 2.79, 1 at 2.80 and 1 at 2.81 Å), 4 Bi (2 at 3.49 and 2 at 3.52 Å) and 4 Ba (2 at 3.72 and 2 at 3.75 Å)"}, "lowest_mixture_of_other_formulas": [{"formula": "BaAuBi", "space_group": "P6_3/mmc", "share_of_atoms": 0.6, "formation_energy_eV_per_atom": -0.918}, {"formula": "PtBi", "space_group": "P6_3/mmc", "share_of_atoms": 0.4, "formation_energy_eV_per_atom": -0.27, "structure_is_from": "the Materials Project"}], "energy_above_that_mixture_meV_per_atom": -4}, "notes_on_the_results": {"notes": ["No lower state came from starting with parallel or opposed spins."], "on_the_method": {"known_error": "On compounds with a large volume per atom in our tests, it missed measured formation enthalpies by 0.06 eV per atom and volumes by 1.7% on average. Its competing phases and elements may have used any of our builds. Put on one zero, their energies agreed within 0.13 meV per atom in nine of ten, but about one magnetic run in fifty ended in another state."}}, "run_times": {"relaxation_and_ground_state": ["The learned potential PET-MAD, first guess at the structure, which DFT may not use (10 atoms): 12 s on 4 vCPUs (AMD EPYC).", "r²SCAN+rVV10 single point, 5 runs (10 atoms): from 11 s (120 k-points, light settings) to 18 s (32 k-points, spin-polarised) on 4 vCPUs (AMD EPYC), summing to 72 s.", "r²SCAN+rVV10 single point, 9 runs: from 8 s (10 atoms, 120 k-points, spin-polarised, light settings) to 33 s (20 atoms, 64 k-points, spin-polarised, light settings) on 16 vCPUs (AMD EPYC), summing to 2.8 min.", "r²SCAN+rVV10 relaxation (10 atoms, 144 k-points, 5 steps): 17 s on 16 vCPUs (AMD EPYC).", "r²SCAN+rVV10 single point with band energies (10 atoms, 168 k-points, bands at 252 k-points): 15 s on 16 vCPUs (AMD EPYC).", "r²SCAN+rVV10 single point with density of states (10 atoms, 64 k-points, 512-point k-mesh for the density of states): 17 s on 16 vCPUs (AMD EPYC).", "r²SCAN+rVV10+SOC single point with density of states (10 atoms, 64 k-points, 512-point k-mesh for the density of states): 37 s on 16 vCPUs (AMD EPYC).", "Together these used 73 vCPU-minutes."]}}